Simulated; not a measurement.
{"formula": "CaCo", "space_group": "R-3m", "property": "relaxed structure and formation energy", "method": {"name": "r²SCAN+rVV10", "program": "dft", "known_error": "On layered crystals in our tests, it missed measured formation enthalpies by 0.08 eV per atom and volumes by 1.9% on average. Its competing phases and elements may have used any of our builds. Put on one zero, their energies agreed within 0.13 meV per atom in nine of ten, but about one magnetic run in fifty ended in another state."}, "notes": ["A learned potential took the relaxation's first steps, and DFT finished it. No distortion of lower symmetry was looked for, except any that an order of spins or orbitals brings, so the crystal may be unstable against one.", "The hull is built from a list of measured and predicted phases of these elements, in the same method. Most of those were relaxed by a learned potential and then loosely by DFT, which in a few left the potential's cell as it was.", "In our tests the cohesive energies of 22 transition metals missed by 0.4 eV per atom on average, and a compound carries its elements' errors in proportion.", "The states at the Fermi level are averaged over about 0.1 eV.", "Our list of phases has no other structure of this formula, so none was compared.", "r²SCAN puts the magnetic metals Cr, Fe and Co too low in energy beside many of their compounds, so one that has been made can seem unstable, most of all where that element is among its competing phases. In our tests, the formation energies of CoSb, Co₂P, Zr₂Co, HfCo₂, FeGe, FeSi and Cr₃Si lay about 0.1 to 0.2 eV per atom above measured ones, but those of Pt's alloys with Cr or Fe (CrPt₃, FePt, FePt₃ and Fe₃Pt) lay about as far below.", "r²SCAN+rVV10 can give a metal moments that are too large, or that the real one lacks, and can choose the wrong order."], "caution": "Some of these results are doubtful; see the notes after them.", "values": {"formation_energy_eV_per_atom": 0.114, "energy_above_hull_meV_per_atom": 114, "cohesive_energy_eV_per_atom": 3.49, "band_gap_eV": 0.0, "states_at_fermi_level_per_eV_per_atom": 0.5, "unenhanced_sommerfeld_coefficient_mJ_per_K2_per_mol_of_atoms": 1.19, "density_g_per_cm3": 3.32, "volume_Å3_per_atom": 24.78, "magnetic_order": "antiferromagnetic", "kind_of_order_is_decided_in_this_method": true, "net_moment_μB_per_formula_unit": 0.0, "dimensions_of_bonding": 2, "is_polar": false, "nearest_neighbours_Å": {"Co–Co": 2.23, "Ca–Co": 3.01}, "neighbours": {"Ca": "6 Co at 3.01 Å and 6 Ca at 3.87 Å", "Co": "3 Co at 2.23 Å and 6 Ca at 3.01 Å"}, "lowest_mixture_of_other_formulas": [{"formula": "Ca", "share_of_atoms": 0.5}, {"formula": "Co", "share_of_atoms": 0.5}], "energy_above_that_mixture_meV_per_atom": 114}, "structure": {"cell": {"a": 3.866, "c": 22.974}, "sites": [["Ca", "6c", 0, 0, 0.0879], ["Co", "6c", 0, 0, 0.333]], "relaxed_in": "r²SCAN+rVV10", "before_relaxation": {"source": "a calculated one from the Alexandria database", "space_group": "R-3m", "cell": {"a": 3.875, "c": 22.793}, "sites": [["Ca", "6c", 0, 0, 0.0882], ["Co", "6c", 0, 0, 0.333]]}}, "notes_on_the_results": {"notes": ["The strongest bonds, judged by their lengths, form layers, and the shortest contact between those is Ca–Ca at 4.25 Å.", "The formation energy is relative to fcc Ca and ferromagnetic fcc Co (lower in r²SCAN+rVV10 than its usual form).", "The relaxed crystal is itself among the listed phases, one from Alexandria.", "Against the structure on which the magnetic orders were first compared, the lowest one's relaxation strains the crystal by up to 2.9%."]}, "run_times": {"relaxation_and_ground_state": ["The learned potential PET-OMat, first guess at the structure, which DFT may not use (4 atoms): 8 s on 4 vCPUs (AMD EPYC).", "r²SCAN+rVV10 single point, 6 runs: from 6 s (4 atoms, 500 k-points, light settings) to 14 s (8 atoms, 256 k-points, spin-polarised, light settings) on 4 vCPUs (AMD EPYC), summing to 53 s.", "r²SCAN+rVV10 single point, 5 runs (spin-polarised, light settings): from 8 s (8 atoms, 256 k-points) to 17 s (16 atoms, 128 k-points) on 16 vCPUs (AMD EPYC), summing to 64 s.", "r²SCAN+rVV10 relaxation, 6 runs (spin-polarised): from 9 s (8 atoms, 200 k-points, 6 steps) to 30 s (8 atoms, 1,323 k-points, 5 steps) on 16 vCPUs (AMD EPYC), summing to 1.9 min.", "r²SCAN+rVV10 relaxation (4 atoms, 400 k-points, 7 steps): 12 s on 4 vCPUs (AMD EPYC).", "r²SCAN+rVV10 single point (4 atoms, 500 k-points, spin-polarised, light settings): 24 s on 4 vCPUs (AMD EPYC).", "r²SCAN+rVV10 single point with band energies (8 atoms, 1,323 k-points, bands at 148 k-points, spin-polarised): 25 s on 16 vCPUs (AMD EPYC).", "Together these used 60 vCPU-minutes."]}}